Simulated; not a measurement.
{"formula": "CuFeAlO4", "space_group": "P4_122", "property": "a calculation that gave no result", "of": {"calculation": "magnetocrystalline anisotropy", "settings": {"functional": "r2SCAN", "self-consistent": false}}, "method": {"name": "magnetocrystalline anisotropy, for the crystal as relaxed in r²SCAN+U (U = 3 eV on Cu and 2.5 eV on Fe)", "program": "dft"}, "notes": ["The remaining notes are on the crystal's structure and ground state.", "In our tests on ten oxides and oxychlorides of divalent Cu, the gap in r²SCAN with a U missed measured ones by 0.4 eV on average, and was from 1.0 too narrow to 0.4 too wide.", "r²SCAN+U can choose the wrong magnetic order, or give one to a crystal that really has none.", "Where Cu is beyond divalent, the gap and the moments can be false: r²SCAN with a U gave both to LaCuO₃, whose films are paramagnetic metals (Wang et al., arXiv:2504.07369, 2025)."], "caution": "The crystal's structure or ground state is in some doubt; see the notes after the results.", "structure": {"cell": {"a": 5.991, "c": 7.772}, "sites": [["Cu", "4c", 0.2545, 0.2545, 0.375], ["Fe", "4a", 0, 0.2552, 0], ["Al", "4b", 0.5, 0.2559, 0], ["O", "8d", 0.0393, 0.2629, 0.7432], ["O", "8d", 0.2624, 0.469, 0.9933]], "relaxed_in": "r²SCAN+U (U = 3 eV on Cu and 2.5 eV on Fe)", "starting_structure": "a calculated one from the Open Quantum Materials Database"}, "ground_state": {"method": "r²SCAN+U", "program": "dft", "energy_above_hull_meV_per_atom": 70, "magnetic_order": "ferrimagnetic", "kind_of_order_is_decided_in_this_method": false}, "notes_on_the_results": {"notes": ["The anisotropy is not settled, since the spins' response to spin–orbit coupling comes out unstable. An unstable response may be the method's fault, or the calculated collinear order may be no minimum.", "The remaining notes are on the crystal's structure and ground state.", "The magnetic order is undecided, since the lowest states are too close to rank with confidence.", "The gap depends on the order: in r²SCAN+U and on the same k-points, another state, with opposed spins and no net moment, has a gap that is 0.39 eV wider."]}, "run_times": {"this_calculation": ["r²SCAN single point with force-theorem magnetic anisotropy, stopped by an error, 3 runs (28 atoms, 64 k-points, spin-polarised): 42 s to 2.4 min each on 16 vCPUs, summing to 4.5 min."]}}